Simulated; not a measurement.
{"formula": "Cs2YNpS4", "space_group": "P2/m", "property": "band gap", "method": {"name": "HSE06, without phonons or spin–orbit coupling", "program": "dft", "known_error": "We have no test on such magnets, and in our tests on four magnetic dioxides of actinides HSE06 missed the measured gap by 0.3 eV on average."}, "notes": ["Whether the gap is direct is judged in the zone of the magnetic cell, which is twice as large as the crystal's primitive cell and folds its bands.", "Spin–orbit coupling, which is left out, splits a partly filled f shell, and may change this gap markedly.", "The remaining notes are on the crystal's structure and ground state.", "A partly filled 5f shell has several states in r²SCAN, and a calculation can end in one that is up to 0.1 eV per atom above the lowest, with another gap and another ranking of the magnetic orders.", "The ground state's moments on neptunium are the spins alone, without the orbital moments that spin–orbit coupling brings. The real moments on neptunium, and their order, may be quite different, or they may vanish.", "r²SCAN puts the filled 5f levels of neptunium too high and the empty ones too low, so the real gap may be much wider than r²SCAN's.", "r²SCAN+rVV10 can choose the wrong magnetic order, or give one to a crystal that really has none."], "values": {"band_gap_eV": 1.81, "gap_type": "direct", "least_direct_gap_eV": 1.81, "band_gap_with_spin_orbit_eV": null}, "structure": {"cell": {"a": 7.147, "b": 4.127, "c": 8.359, "beta": 106.53}, "sites": [["Cs", "1a", 0, 0, 0], ["Cs", "1e", 0.5, 0.5, 0], ["Y", "1f", 0, 0.5, 0.5], ["Np", "1g", 0.5, 0, 0.5], ["S", "2m", 0.2223, 0, 0.6835], ["S", "2n", 0.2659, 0.5, 0.3154]], "relaxed_in": "r²SCAN+rVV10", "starting_structure": "a calculated one from the Alexandria database"}, "ground_state": {"method": "r²SCAN+rVV10", "program": "dft", "energy_above_hull_meV_per_atom": 5, "band_gap_eV": 0.86, "band_gap_with_spin_orbit_eV": 0.64, "magnetic_order": "antiferromagnetic"}, "notes_on_the_results": {"notes": ["HSE06 with spin–orbit coupling isn't set up here for magnets. The change that the coupling makes in r²SCAN+rVV10 would leave a gap of 1.58 eV, but what it does to this partly filled shell there needn't hold in HSE06."]}, "run_times": {"this_property": ["HSE06 single point with band energies, with its SCF unconverged (16 atoms, 24 k-points, bands at 4 k-points, spin-polarised): 2.6 min on 16 vCPUs (Intel Xeon).", "HSE06 single point with band energies (16 atoms, 24 k-points, bands at 4 k-points, spin-polarised): 18 min on 16 vCPUs (Intel Xeon).", "HSE06 single point with band energies (16 atoms, 24 k-points, bands at 4 k-points, spin-polarised): 10 min on 32 vCPUs (Intel Xeon).", "PBEsol+U single point, 3 runs (16 atoms, 6 k-points, spin-polarised): 20 s to 2.1 min each on 4 vCPUs (Intel Xeon), summing to 3.3 min.", "PBEsol+U search for the lowest filling of the orbitals (16 atoms, 6 k-points, spin-polarised, light settings): 98 s on 4 vCPUs (Intel Xeon).", "Together these used 11 vCPU-hours."]}}